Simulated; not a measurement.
{"material": "amorphous SiO₂/largely crystalline HfO₂ with an oxide layer of 75% P and 25% Po", "family": "dipole layers between amorphous silica and largely crystalline hafnia", "design": {"dopant": "P", "codopant": "Po", "share": 25}, "added_cations_1e14_per_cm2": {"P": 5.44, "Po": 1.81}, "method": "Learned potentials made this structure. NEP89 quenched the two films, and PET-MAD relaxed them, and then, with every mass set to 25 u, melted the middle of the stack at 5000 K, held it at 3200 K for 4.5 ps, cooled it to 1400 K in 9 ps and then to 100 K, and relaxed it. r²SCAN at 500 eV (PAW, Γ point, dipole correction) then relaxed it for up to 12 steps, towards 0.12 eV/Å. Atoms tagged 0 stayed where the potentials put them, and those tagged 2 moved as one body. The undoped stacks' and crystalline oxides' values were calculated beforehand in the DFT code, with the same PAW files. A threshold shift is the vacuum step of a blank, which is the same stack with a layer of HfO₂, less this stack's. In trials with P alone, no chain of bonds joined the silica to the hafnia in 3 of 16 cells. The shift of such a cell is that of two separate faces with the oxide between them, and not of a bonded gate stack.", "check_against_measurements": "This method missed its check: for six elements, differences between mean shifts were 0.32 V off, where 0.25 was allowed and predicting no change gives 0.44. That supports a large change's direction, and not its size. The other quantities are unchecked. No measured shift was compared for P. No measured shift was compared for Po.", "limits": "There is no silicon channel, gate metal or fixed charge, and the layer was put at the interface by hand. The potentials have no explicit long-range electrostatics. PET-MAD's energies favour large dipoles more than r²SCAN's do, so it probably exaggerates differences between layers. The slab's free faces can set its gap. The melt's height is fixed by an assumed volume for each oxide, which the added thickness mostly repeats.", "note": "This is one small glass. Its step scatters from glass to glass by 0.6 to 1.2 V, depending on the layer, so only the mean of many is a prediction. A state's shares are as the DFT code divides it among the atoms, and another division would give other shares.", "zero_of_the_shifts": "The blank only adds HfO₂ to HfO₂, which should shift nothing, yet its vacuum step lies 0.26 ± 0.05 V from that of the stack with no layer, for an unknown cause. So the zero of these shifts is unsure by about that much, and those from the blank were mostly more negative than the measured ones.", "threshold_shift_of_all_cells_V": {"mean": -1.216, "standard_error": 0.086, "cells": 121, "mean_from_the_stack_with_no_layer": -0.967}, "r2SCAN": {"vacuum_step_hafnia_less_silica_eV": -0.419, "slab_gap_eV": 3.069, "highest_filled_state_shares": {"O": 0.96, "Si": 0.0, "Hf": 0.04, "P": 0.0, "Po": 0.0}, "lowest_empty_state_shares": {"O": 0.47, "Si": 0.01, "Hf": 0.05, "P": 0.03, "Po": 0.44}, "threshold_shift_V": -0.946, "largest_force_left_eV_per_angstrom": 0.047, "dopants": {"P": {"effective_coordination_number": 3.93, "oxygen_bond_angstrom": 1.539, "share_of_its_oxygens_on_Si": 0.17, "share_of_its_oxygens_on_Hf": 0.61}, "Po": {"effective_coordination_number": 3.72, "oxygen_bond_angstrom": 2.1, "share_of_its_oxygens_on_Si": 0.25, "share_of_its_oxygens_on_Hf": 0.38}}, "Si_O_Si_bridges": 44, "oxygens_on_one_Si": 8, "O_O_bonds": 0}, "structure_from_the_learned_potentials": {"cell_angstrom": [10.5, 10.5, 30.0], "elements": "O O O O O Si Si O Si Si Si Si O O O O O O Si O O O Si O Si Si O Si Si O O O O O O Si O O O O Si O O O O Si Si Si O O O Si Si Si O O O O O O O Si O O O Si O O Si Si O O Hf O O O Hf Hf O O O O Hf O O Hf O O Hf O Hf O O O Hf O O O O O Hf Hf O O O O O O O Hf O O O O O O O Hf Hf Hf Hf O O O O O Hf O O Hf Hf O O Hf Hf O O Hf Hf O Hf Hf O O P Po O O O O O O P O P O Po O O P O O O P O O O O O P O", "tags": "000111011101001011000011101100111010001100010100101011000010011110001111122112112121112111222211122221122222211211121122211122222212112112111221111111111111111111111111111", "positions_angstrom": [[0.65, 7.372, 8.478], [7.923, 1.244, 8.707], [8.606, 9.774, 5.694], [10.133, 5.678, 14.229], [3.309, 9.931, 10.206], [7.802, 6.658, 9.868], [7.054, 9.508, 6.136], [6.417, 6.733, 10.733], [8.191, 2.798, 9.084], [5.574, 5.745, 11.732], [3.577, 5.791, 7.069], [5.749, 0.979, 13.348], [9.646, 9.429, 8.001], [1.666, 3.479, 5.142], [8.882, 7.878, 10.006], [0.365, 2.667, 7.24], [10.413, 4.346, 12.024], [2.572, 6.694, 10.686], [6.63, 6.561, 6.872], [2.725, 1.775, 6.763], [2.504, 6.864, 6.47], [7.392, 6.573, 8.316], [3.632, 3.334, 11.372], [1.478, 0.801, 11.414], [6.998, 3.305, 11.875], [6.426, 0.661, 8.444], [5.741, 0.334, 9.843], [9.948, 4.478, 10.494], [10.016, 9.482, 6.433], [9.395, 3.806, 5.369], [9.605, 3.036, 9.839], [8.593, 5.354, 10.387], [4.878, 0.056, 12.321], [0.58, 0.2, 6.25], [3.93, 1.941, 10.649], [1.262, 1.297, 7.253], [8.175, 3.65, 7.682], [7.003, 2.709, 5.443], [7.061, 3.164, 10.246], [2.34, 3.962, 10.666], [0.353, 3.848, 6.093], [1.536, 0.612, 8.682], [5.041, 6.431, 7.16], [1.197, 3.524, 14.156], [3.737, 4.37, 6.323], [2.835, 7.006, 12.262], [5.783, 1.675, 5.752], [3.136, 2.977, 5.758], [6.764, 4.823, 12.443], [4.432, 2.27, 5.025], [5.23, 1.065, 14.825], [7.929, 3.869, 6.095], [2.124, 5.374, 9.883], [1.757, 10.381, 10.079], [6.676, 9.743, 7.709], [6.801, 7.912, 5.967], [5.627, 1.62, 7.386], [6.175, 0.134, 5.31], [4.456, 6.653, 12.494], [0.434, 5.36, 6.71], [0.163, 8.031, 6.017], [10.159, 8.451, 9.187], [0.648, 9.203, 10.236], [4.735, 4.491, 11.079], [3.765, 4.738, 17.597], [0.928, 6.899, 6.923], [2.892, 5.455, 8.5], [7.207, 5.324, 5.985], [4.458, 0.418, 10.795], [0.696, 4.87, 13.321], [0.54, 5.249, 9.636], [1.972, 5.796, 12.985], [8.697, 2.19, 20.913], [1.563, 0.092, 22.962], [10.307, 8.198, 24.972], [6.307, 9.441, 20.639], [4.494, 1.413, 16.701], [3.31, 1.509, 23.446], [2.266, 8.448, 12.667], [0.867, 9.083, 20.1], [6.811, 0.139, 24.917], [2.444, 3.553, 20.385], [10.308, 6.758, 23.449], [3.062, 1.652, 18.04], [2.0, 6.138, 15.616], [8.36, 5.559, 20.782], [5.058, 7.872, 23.159], [9.462, 8.91, 17.991], [1.887, 5.359, 17.663], [8.563, 1.413, 18.968], [5.059, 9.345, 24.547], [8.57, 5.344, 22.963], [3.309, 0.14, 24.919], [8.556, 7.87, 23.161], [2.362, 9.386, 21.242], [3.271, 0.946, 21.288], [6.816, 1.561, 21.33], [6.805, 8.198, 24.975], [5.059, 2.624, 23.155], [6.811, 5.388, 24.918], [5.059, 4.095, 24.546], [1.175, 4.902, 20.997], [5.661, 1.548, 18.647], [10.312, 5.389, 24.922], [3.309, 5.39, 24.92], [3.31, 8.2, 24.973], [8.57, 0.092, 22.963], [1.562, 5.342, 22.963], [10.311, 0.138, 24.92], [10.437, 7.083, 15.532], [1.011, 3.696, 18.125], [8.56, 2.621, 23.16], [5.198, 7.332, 18.748], [3.898, 9.463, 19.983], [3.283, 7.482, 21.419], [1.559, 7.87, 23.162], [6.149, 4.865, 18.38], [5.184, 0.523, 20.508], [3.308, 6.76, 23.448], [6.807, 6.759, 23.449], [1.56, 9.345, 24.548], [9.955, 3.975, 20.899], [4.63, 9.997, 16.994], [10.362, 1.382, 21.372], [5.064, 0.096, 22.962], [10.311, 2.948, 24.97], [8.56, 9.344, 24.548], [6.808, 2.949, 24.971], [1.562, 2.621, 23.158], [1.562, 4.094, 24.547], [10.415, 7.519, 19.269], [3.312, 2.948, 24.972], [6.742, 6.612, 21.334], [6.95, 3.007, 18.318], [6.808, 1.511, 23.447], [10.25, 6.586, 21.271], [9.298, 0.204, 11.848], [8.563, 4.094, 24.547], [5.198, 7.832, 20.589], [0.094, 1.192, 17.423], [5.105, 8.102, 16.986], [10.311, 1.508, 23.446], [5.06, 5.345, 22.961], [8.673, 6.629, 19.238], [8.683, 1.086, 12.936], [1.574, 2.043, 19.253], [3.93, 7.92, 15.125], [1.53, 6.17, 19.451], [1.424, 8.469, 15.405], [0.111, 6.493, 17.359], [5.617, 3.385, 16.618], [8.349, 0.204, 16.716], [8.492, 9.124, 16.859], [7.333, 0.462, 13.396], [5.226, 4.839, 17.147], [7.108, 8.567, 16.985], [0.783, 10.214, 12.985], [7.672, 3.786, 20.016], [8.368, 2.557, 12.476], [9.128, 1.376, 17.491], [2.044, 1.091, 14.019], [3.3, 3.054, 12.968], [2.926, 7.564, 17.32], [2.64, 7.58, 15.804], [5.842, 2.397, 12.538], [3.156, 2.689, 15.487], [9.072, 8.566, 15.533], [8.436, 2.628, 16.923], [5.461, 6.008, 16.234], [2.436, 2.573, 14.181], [9.734, 1.104, 14.043]]}, "structure_after_r2SCAN": {"cell_angstrom": [10.5, 10.5, 30.0], "elements": "O O O O O Si Si O Si Si Si Si O O O O O O Si O O O Si O Si Si O Si Si O O O O O O Si O O O O Si O O O O Si Si Si O O O Si Si Si O O O O O O O Si O O O Si O O Si Si O O Hf O O O Hf Hf O O O O Hf O O Hf O O Hf O Hf O O O Hf O O O O O Hf Hf O O O O O O O Hf O O O O O O O Hf Hf Hf Hf O O O O O Hf O O Hf Hf O O Hf Hf O O Hf Hf O Hf Hf O O P Po O O O O O O P O P O Po O O P O O O P O O O O O P O", "tags": "000111011101001011000011101100111010001100010100101011000010011110001111122112112121112111222211122221122222211211121122211122222212112112111221111111111111111111111111111", "positions_angstrom": [[0.65, 7.372, 8.478], [7.923, 1.244, 8.707], [8.606, 9.774, 5.694], [10.199, 5.841, 14.259], [3.297, 9.974, 10.261], [7.804, 6.673, 9.865], [7.054, 9.508, 6.136], [6.428, 6.756, 10.737], [8.195, 2.804, 9.089], [5.586, 5.779, 11.745], [3.577, 5.791, 7.069], [5.747, 1.046, 13.397], [9.646, 9.429, 8.001], [1.666, 3.479, 5.142], [8.889, 7.882, 10.002], [0.365, 2.667, 7.24], [10.382, 4.429, 12.055], [2.585, 6.725, 10.684], [6.63, 6.561, 6.872], [2.725, 1.775, 6.763], [2.504, 6.864, 6.47], [7.392, 6.573, 8.316], [3.643, 3.379, 11.391], [1.445, 0.835, 11.428], [7.01, 3.331, 11.881], [6.426, 0.661, 8.444], [5.73, 0.348, 9.843], [9.946, 4.503, 10.509], [10.016, 9.482, 6.433], [9.395, 3.806, 5.369], [9.608, 3.056, 9.85], [8.585, 5.361, 10.371], [4.899, 0.106, 12.354], [0.58, 0.2, 6.25], [3.942, 1.979, 10.683], [1.262, 1.297, 7.253], [8.175, 3.65, 7.682], [7.003, 2.709, 5.443], [7.065, 3.177, 10.249], [2.349, 3.99, 10.676], [0.353, 3.848, 6.093], [1.536, 0.612, 8.682], [5.041, 6.431, 7.16], [1.188, 3.607, 14.162], [3.737, 4.37, 6.323], [2.841, 7.042, 12.266], [5.783, 1.675, 5.752], [3.136, 2.977, 5.758], [6.777, 4.853, 12.448], [4.432, 2.27, 5.025], [5.204, 1.191, 14.858], [7.929, 3.869, 6.095], [2.131, 5.4, 9.892], [1.741, 10.41, 10.104], [6.676, 9.743, 7.709], [6.801, 7.912, 5.967], [5.627, 1.62, 7.386], [6.175, 0.134, 5.31], [4.468, 6.699, 12.498], [0.434, 5.36, 6.71], [0.163, 8.031, 6.017], [10.169, 8.46, 9.191], [0.65, 9.216, 10.238], [4.746, 4.53, 11.087], [3.763, 4.945, 17.602], [0.928, 6.899, 6.923], [2.892, 5.455, 8.5], [7.207, 5.324, 5.985], [4.466, 0.454, 10.826], [0.693, 4.961, 13.339], [0.546, 5.267, 9.656], [2.01, 5.807, 12.972], [8.752, 2.466, 20.992], [1.624, 0.367, 23.037], [10.369, 8.472, 25.047], [6.361, 9.683, 20.746], [4.535, 1.616, 16.788], [3.372, 1.784, 23.521], [2.225, 8.462, 12.693], [0.933, 9.336, 20.172], [6.873, 0.414, 24.992], [2.44, 3.833, 20.349], [10.37, 7.032, 23.524], [3.054, 1.832, 18.055], [2.058, 6.417, 15.607], [8.421, 5.828, 20.857], [5.12, 8.147, 23.234], [9.494, 9.175, 18.065], [1.902, 5.611, 17.676], [8.592, 1.687, 19.027], [5.121, 9.62, 24.622], [8.632, 5.618, 23.038], [3.371, 0.414, 24.993], [8.618, 8.144, 23.236], [2.406, 9.65, 21.335], [3.316, 1.227, 21.354], [6.872, 1.838, 21.404], [6.867, 8.473, 25.05], [5.121, 2.898, 23.23], [6.872, 5.663, 24.993], [5.121, 4.37, 24.621], [1.236, 5.196, 21.07], [5.678, 1.815, 18.739], [10.374, 5.663, 24.997], [3.371, 5.665, 24.995], [3.372, 8.474, 25.048], [8.632, 0.367, 23.038], [1.623, 5.617, 23.038], [10.373, 0.412, 24.995], [10.514, 7.306, 15.521], [1.027, 3.935, 18.068], [8.622, 2.896, 23.235], [5.25, 7.591, 18.816], [3.954, 9.712, 20.097], [3.319, 7.704, 21.484], [1.62, 8.145, 23.237], [6.113, 5.088, 18.462], [5.241, 0.77, 20.635], [3.37, 7.035, 23.522], [6.869, 7.034, 23.524], [1.622, 9.62, 24.623], [10.033, 4.255, 20.955], [4.765, 10.219, 17.109], [10.431, 1.678, 21.422], [5.126, 0.371, 23.037], [10.373, 3.223, 25.045], [8.622, 9.618, 24.623], [6.87, 3.224, 25.046], [1.624, 2.895, 23.233], [1.624, 4.369, 24.622], [10.463, 7.784, 19.323], [3.374, 3.223, 25.047], [6.811, 6.879, 21.4], [6.973, 3.258, 18.411], [6.87, 1.786, 23.522], [10.323, 6.864, 21.331], [9.304, 0.178, 11.933], [8.625, 4.369, 24.622], [5.241, 8.08, 20.675], [0.083, 1.425, 17.448], [5.189, 8.311, 17.052], [10.373, 1.782, 23.521], [5.122, 5.62, 23.036], [8.744, 6.86, 19.286], [8.693, 1.11, 12.978], [1.585, 2.326, 19.255], [3.998, 8.198, 15.162], [1.549, 6.413, 19.459], [1.485, 8.741, 15.431], [0.15, 6.782, 17.354], [5.653, 3.598, 16.676], [8.331, 0.431, 16.791], [8.558, 9.359, 16.901], [7.334, 0.526, 13.464], [5.237, 5.045, 17.2], [7.198, 8.728, 16.975], [0.822, 10.315, 13.052], [7.728, 4.061, 20.081], [8.375, 2.562, 12.463], [9.123, 1.622, 17.539], [2.058, 1.202, 14.031], [3.314, 3.134, 12.989], [2.972, 7.812, 17.349], [2.707, 7.853, 15.83], [5.849, 2.445, 12.553], [3.162, 2.831, 15.506], [9.202, 8.843, 15.584], [8.422, 2.86, 16.961], [5.49, 6.21, 16.285], [2.446, 2.685, 14.207], [9.756, 1.182, 14.073]]}, "run_times": ["melt and quench of 2 cells with the learned potential PET-MAD, 64 runs (171 atoms): 2,550 to 6,141 s each on 4 vCPUs (AMD EPYC, Intel Xeon).", "r²SCAN relaxation, 126 runs (171 atoms): 370 to 3,231 s each on 16 vCPUs (AMD EPYC, Intel Xeon).", "HSE06 single point, 4 runs (171 atoms): 713 to 1,000 s each on 16 vCPUs (AMD EPYC)."]}